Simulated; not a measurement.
{"formula": "Ag3UI2Cl6", "space_group": "C2/m", "property": "relaxed structure and formation energy", "method": {"name": "r²SCAN+U (U = 1 eV on uranium)", "program": "dft", "known_error": "On oxides and halides of Ce and uranium in our tests, it missed measured formation enthalpies by 0.04 eV per atom on average."}, "notes": ["A learned potential took the relaxation's first steps, and DFT finished it. No distortion of lower symmetry was looked for, except any that an order of spins or orbitals brings, so the crystal may be unstable against one.", "The values with spin–orbit coupling rest on a further run, with no atom moved and the spins started along c. All the others leave it out.", "The hull is built from a list of measured and predicted phases of these elements, in the same method. Most of those were relaxed by a learned potential and then loosely by DFT, which in a few left the potential's cell as it was.", "The energies of the metals with a U, and of O₂, F₂ and Cl₂, each have a shift that is fitted to measured formation enthalpies.", "A label such as Ag1 counts that element's sites, in the structure's order.", "Our list of phases has no other structure of this formula, so none was compared.", "The moments on uranium are the spins alone, without the orbital moment, which opposes the spin and is usually as large or larger. The real moments on uranium, and their order, may be quite different, or they may vanish.", "Uranium has no stable isotope, so this crystal is radioactive.", "The formation energy isn't corrected for spin–orbit coupling.", "In our tests on UO₂, CeO₂ and CeF₃, the gap in r²SCAN+U was about 1 to 3 eV too narrow (against the measured gaps in Chen and Kaltsoyannis, J. Phys. Chem. C 126, 11426, 2022; Lukens et al., Chemical Science, 2023; and Itoh et al., Journal of Luminescence, 2009).", "With spin–orbit coupling a gap in r²SCAN+U is usually too narrow, so it needn't be nearer the real one than the gap without.", "r²SCAN+U can choose the wrong magnetic order, or give one to a crystal that really has none."], "caution": "Some of these results are doubtful; see the notes after them.", "values": {"formation_energy_eV_per_atom": -1.117, "energy_above_hull_meV_per_atom": 33, "band_gap_eV": 0.93, "gap_is_direct": false, "least_direct_gap_eV": 0.99, "density_g_per_cm3": 4.67, "volume_Å3_per_atom": 30.48, "magnetic_order": "ferromagnetic", "kind_of_order_is_decided_in_this_method": false, "net_moment_μB_per_formula_unit": 1.0, "band_gap_with_spin_orbit_eV": 0.73, "dimensions_of_bonding": 3, "is_polar": false, "nearest_neighbours_Å": {"U–Cl": 2.54, "Ag–I": 2.77}, "neighbours": {"Ag1": "2 I at 2.81 Å and 4 Cl at 3.02 Å [AgI₂Cl₄ octahedron, uneven bonds, angles 82 to 98°]", "Ag2": "2 I at 2.77 Å and 4 Cl (2 at 2.95 and 2 at 3.13 Å) [AgI₂Cl₄ octahedron, uneven bonds, angles 73 to 107°]", "U": "6 Cl (4 at 2.54 and 2 at 2.55 Å) [UCl₆ octahedron]", "I": "3 Ag (2 at 2.77 and 1 at 2.81 Å)", "Cl1": "1 U at 2.55 Å and 2 Ag at 2.95 Å", "Cl2": "1 U at 2.54 Å and 2 Ag at 3.02 and 3.13 Å"}, "lowest_mixture_of_other_formulas": [{"formula": "AgUCl6", "space_group": "R-3", "share_of_atoms": 0.667, "formation_energy_eV_per_atom": -1.568, "structure_is_from": "our own calculations"}, {"formula": "AgI", "space_group": "P6_3mc", "share_of_atoms": 0.333, "formation_energy_eV_per_atom": -0.311, "structure_is_from": "the Materials Project"}], "energy_above_that_mixture_meV_per_atom": 33}, "structure": {"cell": {"a": 14.905, "b": 8.053, "c": 6.14, "beta": 97}, "sites": [["Ag", "2a", 0, 0, 0], ["Ag", "4f", 0.25, 0.25, 0.5], ["U", "2d", 0, 0.5, 0.5], ["I", "4i", 0.1754, 0, 0.2259], ["Cl", "4i", 0.3701, 0, 0.7344], ["Cl", "8j", 0.0773, 0.273, 0.742]], "relaxed_in": "r²SCAN+U (U = 1 eV on uranium)", "before_relaxation": {"source": "a calculated one from the Alexandria database", "space_group": "C2/m", "cell": {"a": 15.791, "b": 8.139, "c": 6.679, "beta": 107.43}, "sites": [["Ag", "2a", 0, 0, 0], ["Ag", "4f", 0.25, 0.25, 0.5], ["U", "2d", 0, 0.5, 0.5], ["I", "4i", 0.1747, 0, 0.2285], ["Cl", "4i", 0.3922, 0, 0.7203], ["Cl", "8j", 0.0906, 0.2769, 0.732]]}}, "notes_on_the_results": {"notes": ["Another state ties with parallel spins, which are shown by convention.", "The lowest orders that were compared lie within 1 meV per magnetic atom of each other, so in this method the crystal would order only below about 10 K, if at all, unless other pairs of spins couple more strongly.", "Through its 2 I and 4 Cl, Ag1 shares corners with 8 Ag (Ag–I/Cl–Ag 126°) and 4 U. Through its 2 I and 4 Cl, Ag2 shares edges with 2 Ag and 2 U, and corners with 4 Ag (Ag–I/Cl–Ag 126°). Through its 6 Cl, U shares edges with 4 Ag, and corners with 4 Ag.", "The formation energy is relative to fcc Ag, uranium's fitted energy, solid I₂ and Cl₂'s fitted energy.", "The magnetic order is undecided, since the lowest states are too close to rank with confidence.", "Occupations of the f shells' natural orbitals, out of 1 for each spin, with U = 1 eV on uranium: U, majority 1.00, 0.27 × 2, 0.24, 0.08 × 3 and minority 0.16, 0.15 × 2, 0.08, 0.07 × 2, 0.00. These 5f orbitals are found without spin–orbit coupling, which would mix them, so the real states are combinations of them.", "The electrons with a U may settle in several states, and this is the lowest that a search found in this cell.", "The band gap is indirect, from the zone-boundary point k = (1, 0, −0.5) to the zone-boundary point k = (0.5, 0.5, 0). Both edges of the gap belong to the majority spin. The least direct gap within one spin lies at the zone-boundary point k = (1, 0, −0.5). Here k is in the reciprocal axes of the conventional cell.", "Spin–orbit coupling changes the gap by at most a third, and on average narrows the direct gaps by under a third of the least one, so the bands are taken not to be inverted by it."]}, "run_times": {"relaxation_and_ground_state": ["The learned potential PET-OMat, first guess at the structure, which DFT may not use (12 atoms): 9 s on 4 vCPUs (AMD EPYC).", "r²SCAN+U single point, 8 runs (12 atoms): from 41 s (60 k-points, light settings) to 1.8 min (60 k-points, spin-polarised, light settings) on 4 vCPUs (Intel Xeon), summing to 9.9 min.", "r²SCAN+U single point, 14 runs (spin-polarised): from 15 s (12 atoms, 75 k-points, light settings) to 64 s (24 atoms, 32 k-points, light settings) on 16 vCPUs, summing to 9.2 min.", "r²SCAN+U search for the lowest filling of the orbitals, 2 runs (12 atoms, 9 k-points, spin-polarised, light settings): 31 s to 2.9 min each on 4 vCPUs (Intel Xeon).", "r²SCAN+U relaxation, 7 runs (spin-polarised): from 63 s (12 atoms, 60 k-points, 2 steps) to 5.1 min (12 atoms, 30 k-points, 19 steps) on 16 vCPUs, summing to 18 min.", "r²SCAN+U single point with band energies, 3 runs (12 atoms, spin-polarised): from 12 s (32 k-points, bands at 13 k-points) to 74 s (120 k-points, bands at 123 k-points) on 16 vCPUs, summing to 2.3 min.", "r²SCAN+U+SOC single point with band energies, 2 runs (12 atoms, 32 k-points): 2.6 min (bands at 13 k-points) and 14 min (with a search for the band edges over many further k-points) on 16 vCPUs (Intel Xeon).", "Together these used 13 vCPU-hours."]}}